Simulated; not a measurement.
{"formula": "Li3HoSb2", "space_group": "P-3m1", "property": "surface energy and work function", "of": {"face": "(0 1 -1 1)", "terminations": ["Li, with Li at 0.64 Å and Sb at 1.42 Å beneath it as cut", "Li, with Sb at 0.78 Å beneath it as cut"]}, "method": {"name": "r²SCAN on a slab", "program": "our DFT code", "known_error": "In our r²SCAN tests, work functions were 0.2 eV too low on average and up to 0.7 (37 faces of 16 crystals), and five elements' mean surface energies within 21% of measurement; compounds' are untested."}, "notes": ["The surface stress is rough: in our test on one face of a metal, it went from 0.8 to 1.9 N/m with the mesh and the thickness.", "The cut breaks 13.6 Li–Ho (3.57 to 3.63 Å), 13.6 Li–Sb (2.72 to 3.18 Å), 8.1 Li–Li (2.81 Å) and 5.4 Ho–Sb (3.15 Å) bonds per nm², for the two new faces together.", "The slab's two sides differ, so its energy and stress are their means, and any pair of numbers is in the order of the terminations.", "The slab is bare and stoichiometric. A learned potential (PET-OMat) chose its cut and starting positions, from which r²SCAN relaxed it, with its middle held. A reconstruction may have been missed, and no other thickness was tried.", "The values leave out spin–orbit coupling.", "The remaining notes are on the crystal's structure and ground state.", "Ho is calculated as trivalent, with its 4f electrons held in the core, so their moment and levels are left out. Its PAW file is pslibrary's, regenerated with an added f projector that was set by agreement with VASP.", "The ground state's values with spin–orbit coupling are our DFT code's without it, plus the changes that VASP finds in r²SCAN, since our DFT code can't add it with our PAW files that hold 4f electrons in the core."], "caution": "The crystal's structure or ground state is in some doubt; see the notes after the results.", "structure": {"cell": {"a": 4.519, "c": 7.15}, "sites": [["Li", "1a", 0, 0, 0], ["Li", "2d", "1/3", "2/3", 0.1478], ["Ho", "1b", 0, 0, 0.5], ["Sb", "2d", "1/3", "2/3", 0.7469]], "relaxed_in": "r²SCAN", "starting_structure": "a calculated one from the Materials Project", "slab": {"atoms": 30, "thickness_A": 17.2, "surface_cell": {"a": 4.52, "b": 8.46, "gamma": 105.5}}}, "values": {"mean_surface_energy_J_per_m2": 0.64, "work_function_eV": [2.26, 3.78], "mean_tensile_surface_stress_averaged_over_directions_N_per_m": 0.6, "outer_atoms_move_out_from_slab_middle_A": [{"Li": -0.35}, {"Li": 0.09}]}, "ground_state": {"method": "r²SCAN", "program": "our DFT code", "energy_above_hull_meV_per_atom": 0, "magnetic_order_without_4f_moments": "none"}, "notes_on_the_results": {"notes": ["Another cut of this face gives 0.55 J/m².", "The remaining notes are on the crystal's structure and ground state.", "The ground state's bands, in r²SCAN, touch or overlap only slightly, and that functional can close a real gap."]}, "run_times": {"this_property": ["The learned potential PET-OMat, first guess at the structure, which DFT may not use (6 atoms): 6 s on 4 vCPUs (AMD EPYC).", "The learned potential PET-OMat, screening and relaxations of candidate slabs, 3 runs (at most 112 atoms): from 36 s (1 face) to 3.9 min (13 faces) on 16 vCPUs (AMD EPYC), summing to 6.0 min.", "Our DFT code, r²SCAN relaxation in a fixed cell, 4 runs (cell with vacuum): from 23 s (24 atoms, 40 k-points, 4 steps) to 79 s (60 atoms, 20 k-points, 4 steps) on 16 vCPUs (AMD EPYC), summing to 3.3 min.", "Our DFT code, r²SCAN single point, 6 runs: from 18 s (12 atoms, 840 k-points) to 2.0 min (60 atoms, 42 k-points, cell with vacuum) on 16 vCPUs (AMD EPYC), summing to 5.2 min.", "Our DFT code, r²SCAN single point, 2 runs (6 atoms): 61 s (1,596 k-points) and 63 s (1,632 k-points) on 4 vCPUs (AMD EPYC).", "Our DFT code, r²SCAN single point with band energies, 3 runs (cell with vacuum): from 41 s (24 atoms, 84 k-points, bands at 22 k-points) to 2.6 min (60 atoms, 42 k-points, bands at 17 k-points) on 16 vCPUs (AMD EPYC), summing to 4.0 min.", "Together these used 5.1 vCPU-hours.", "These runs were for 4 cuts of its faces together."]}}